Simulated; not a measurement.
{"formula": "Hf2ZrFeCu2Al3", "space_group": "Amm2", "property": "Bader charges", "method": {"name": "r²SCAN, with Bader's analysis of the density", "program": "our DFT code", "known_error": "In our tests on over 100 crystals, our DFT code's and VASP's mean charges of an element differed by 0.01 e in the median, and by about 0.3 e at most, in perchlorates, where our DFT code's match a calculation with all the electrons."}, "notes": ["Sites are numbered by element in the order of the structure's list, and are given only where an element's atoms differ by 0.05 e or more.", "A Bader charge is not an oxidation state: in a salt it's usually smaller, and in an alloy it also counts how the atoms share the space.", "Our own script averages the atoms' charges, and gives any maximum of the density on a bond between two like atoms of a non-metal or metalloid to those atoms.", "Electrons between the atoms, as in an electride, count as an atom's unless the density has a maximum there.", "The values leave out spin–orbit coupling.", "The remaining notes are on the crystal's structure and ground state.", "r²SCAN puts the magnetic metals Cr, Fe and Co too low in energy beside many of their compounds, so one that has been made can seem unstable, most of all where that element is among its competing phases.", "r²SCAN can give a metal moments that are too large, or that the real one lacks, and can choose the wrong order."], "caution": "The crystal's structure or ground state is in some doubt; see the notes after the results.", "values": {"mean_charges_e": {"Hf": 1.43, "Zr": 1.44, "Fe": -2.98, "Cu": -2.21, "Al": 1.03}, "charges_of_unlike_sites_e": {"Al1": 1.07, "Al2": 1.01}, "mean_basin_volumes_Å3": {"Hf": 15.1, "Zr": 14.9, "Fe": 24.7, "Cu": 22.0, "Al": 10.5}}, "structure": {"cell": {"a": 4.071, "b": 11.175, "c": 6.39}, "sites": [["Hf", "4d", 0, 0.206, 0], ["Zr", "2a", 0, 0, 0.3818], ["Fe", "2a", 0, 0, 0.8002], ["Cu", "4e", 0.5, 0.1687, 0.294], ["Al", "2b", 0.5, 0, 0.038], ["Al", "4e", 0.5, 0.1207, 0.6737]], "relaxed_in": "r²SCAN", "starting_structure": "a calculated one from the Open Quantum Materials Database"}, "ground_state": {"method": "r²SCAN", "program": "our DFT code", "energy_above_hull_meV_per_atom": 60, "magnetic_order": "antiferromagnetic"}, "notes_on_the_results": {"notes": ["The remaining notes are on the crystal's structure and ground state.", "A non-collinear magnetic order, of which none was calculated, is likely to be lower."]}, "run_times": {"this_property": ["Our DFT code, r²SCAN single point with Bader charges (18 atoms, 336 k-points, spin-polarised): 2.7 min on 16 vCPUs (AMD EPYC)."]}}